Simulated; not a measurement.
{"formula": "LaAs2P", "space_group": "Pm", "property": "orbital make-up of the electronic states", "method": {"name": "r²SCAN, with Löwdin's projections of the states", "program": "our DFT code", "known_error": "In our tests on 61 crystals, our DFT code and VASP agreed within 0.05 eV on a centre and 1 point on a share nine times in ten, but another choice of orbitals often changes a share by 10 to 60% of itself, and typically moves a centre by 0.1 eV, or by 0.3 for an early metal's d and 0.7 for a metal's p."}, "notes": ["Our DFT code projects the states on free atoms' orbitals, made orthogonal by Löwdin's method, and our own script averages over energy, so counts and shares are approximate.", "A shell's centre is the mean energy of the middle 80% of its filled states, over all its element's atoms, and its marks are the means around their 10% and 90% points. Its count includes its share of the bonds, so a formally empty shell has one too.", "Energies are from the Fermi level, and states are counted down to −12 eV, or −17 for La 5d, As 4s, As 4p and P 3p. A shell may have gaps between its marks, so its centre is a mean and needn't be a level. Weight in a distant band can pull a mark far out, and the centre too.", "Densities of states are of both spins, and are converged to about 5%, except beside narrow peaks and in dips. Those at the Fermi level are averaged over about 0.1 eV, so beside a steep edge they take in its tail.", "The rest of the states lies in shells that aren't named, such as most elements' outer s, or in no orbital, as between the atoms. Most metals' empty p shells aren't projected on, so their neighbours' counts and shares take in part of that weight.", "The d shell of La is wide enough to take in part of the neighbours' states, so its weight in the filled states and at the Fermi level can be too high.", "The f shell of La is empty in the free atom, so its count is mixed in from other states, and its weight in the filled states and at the Fermi level depends much on the projection."], "caution": "The crystal's structure or ground state is in some doubt; see the notes after the results.", "values": {"filled_shells": {"La 5d": {"electrons_per_atom": 2.0, "centre_eV": null, "lower_mark_eV": null, "upper_mark_eV": -0.8}, "La 4f": {"electrons_per_atom": 0.2, "centre_eV": -1.33, "lower_mark_eV": -4.9, "upper_mark_eV": -0.3}, "As 4s": {"electrons_per_atom": 1.7, "centre_eV": -10.78, "lower_mark_eV": -13.3, "upper_mark_eV": -5.9}, "As 4p": {"electrons_per_atom": 3.3, "centre_eV": -3.19, "lower_mark_eV": null, "upper_mark_eV": -0.9}, "P 3p": {"electrons_per_atom": 3.7, "centre_eV": -2.1, "lower_mark_eV": -6.3, "upper_mark_eV": -0.7}}, "states_at_the_fermi_level_per_eV_per_atom": 0.014, "mean_states_per_eV_per_atom_in_ranges_from_the_fermi_level": {"−1.5 to 0 eV": 0.74, "−0.3 to 0 eV": 0.18, "0 to 0.3 eV": 0.018, "0 to 1.5 eV": 0.22}, "shares_at_the_fermi_level_percent": {"As 4p": 47, "P 3p": 25, "As 4s": 9, "La 5d": 9, "La 4f": 5, "the rest": 5}, "states_at_the_fermi_level_per_eV_per_atom_of_its_element": {"La 5d": 0.005, "La 4f": 0.003, "As 4s": 0.003, "As 4p": 0.013, "P 3p": 0.014}}, "structure": {"cell": {"a": 4.241, "b": 4.035, "c": 5.927, "beta": 110.02}, "sites": [["La", "1a", 0, 0, 0], ["As", "1a", 0.2852, 0, 0.5716], ["As", "1b", 0.6301, 0.5, 0.5284], ["P", "1b", 0.5515, 0.5, 0.1267]], "relaxed_in": "r²SCAN", "starting_structure": "a calculated one from the Alexandria database"}, "ground_state": {"method": "r²SCAN", "program": "our DFT code", "energy_above_hull_meV_per_atom": 43, "magnetic_order": "none"}, "notes_on_the_results": {"notes": ["Part of La 5d lies far down, among the s bands, which pull its lower mark down to −9.9 eV, and can pull its centre too, which comes out at −2.80 eV, so neither is given as a value.", "Part of As 4p lies far down, among the s bands, which pull its lower mark down to −8.4 eV, so that isn't given as a value.", "Within 1.5 eV of the Fermi level the density of states, per eV and atom and averaged over about 0.1 eV, is highest (1.22) at −0.95 eV. It stays above half of that from −1.78 to −0.68 eV, which reaches beyond those 1.5 eV. Within 1.5 eV of the Fermi level it is lowest (0.007) at +0.05 eV.", "The remaining notes are on the crystal's structure and ground state.", "The ground state's bands, in r²SCAN, touch or overlap only slightly, and that functional can close a real gap."]}, "run_times": {"this_property": ["Our DFT code, r²SCAN single point with density of states (4 atoms, 336 k-points, 3,264-point k-mesh for the density of states): 25 s on 16 vCPUs (AMD EPYC)."]}}